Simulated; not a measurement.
{"formula": "Mn2(TeO3)Br2", "space_group": "P2_1/m", "property": "relaxed structure and formation energy", "method": {"name": "r²SCAN+U+rVV10 (U = 1.7 eV on Mn)", "program": "dft", "known_error": "On oxides and halides with a U in our tests, it missed measured formation enthalpies by 0.03 eV per atom and volumes by 2% on average. Its competing phases and elements may have used any of our builds. Put on one zero, their energies agreed within 0.13 meV per atom in nine of ten, but about one magnetic run in fifty ended in another state."}, "notes": ["A learned potential took the relaxation's first steps, and DFT finished it. No distortion of lower symmetry was looked for, except any that an order of spins or orbitals brings, so the crystal may be unstable against one.", "The values with spin–orbit coupling rest on a further run, with no atom moved and the spins started along c. All the others leave it out.", "The hull is built from a list of measured and predicted phases of these elements, in the same method. Most of those were relaxed by a learned potential and then loosely by DFT, which in a few left the potential's cell as it was.", "The energies of the metals with a U, and of O₂, F₂ and Cl₂, each have a shift that is fitted to measured formation enthalpies.", "A label such as Mn1 counts that element's sites, in the structure's order.", "Our list of phases has no other structure of this formula, so none was compared.", "Its gap is called direct or indirect in the zone of the magnetic cell, which is twice as large as the crystal's primitive cell and folds its bands.", "In our tests on oxides of divalent Mn or Ni, the gap in r²SCAN with a U was mostly too narrow, by up to 1.8 eV.", "r²SCAN+U+rVV10 can choose the wrong magnetic order, or give one to a crystal that really has none."], "structure": {"cell": {"a": 5.418, "b": 6.863, "c": 8.382, "beta": 106.15}, "sites": [["Mn", "2a", 0, 0, 0], ["Mn", "2e", 0.2862, 0.25, 0.7995], ["O", "2e", 0.2646, 0.25, 0.0732], ["O", "4f", 0.2647, 0.546, 0.8555], ["Te", "2e", 0.5969, 0.25, 0.242], ["Br", "2e", 0.1589, 0.25, 0.4773], ["Br", "2e", 0.754, 0.25, 0.7589]], "relaxed_in": "r²SCAN+U+rVV10 (U = 1.7 eV on Mn)", "before_relaxation": {"source": "a guess, made by putting other elements into another crystal's structure, and relaxing or resizing it with learned potentials", "space_group": "P2_1/m", "cell": {"a": 5.395, "b": 6.877, "c": 8.485, "beta": 105.97}, "sites": [["Mn", "2a", 0, 0, 0], ["Mn", "2e", 0.2847, 0.25, 0.7986], ["O", "2e", 0.2636, 0.25, 0.0678], ["O", "4f", 0.2603, 0.5456, 0.8545], ["Te", "2e", 0.5947, 0.25, 0.238], ["Br", "2e", 0.1584, 0.25, 0.482], ["Br", "2e", 0.7532, 0.25, 0.7632]]}}, "values": {"formation_energy_eV_per_atom": -1.443, "energy_above_hull_meV_per_atom": 11, "band_gap_eV": 2.97, "gap_is_direct": false, "least_direct_gap_eV": 3.09, "density_g_per_cm3": 4.94, "volume_Å3_per_atom": 18.71, "magnetic_order": "antiferromagnetic", "kind_of_order_is_decided_in_this_method": true, "net_moment_μB_per_formula_unit": 0.0, "formation_energy_with_spin_orbit_eV_per_atom": -1.434, "band_gap_with_spin_orbit_eV": 2.91, "dimensions_of_bonding": 2, "is_polar": false, "nearest_neighbours_Å": {"O–Te": 1.88, "Mn–O": 2.1, "Mn–Br": 2.6}, "neighbours": {"Mn1": "4 O (2 at 2.14 and 2 at 2.21 Å) and 2 Br at 2.70 Å [MnO₄Br₂ octahedron, angles 78 to 102°]", "Mn2": "3 O (2 at 2.10 and 1 at 2.33 Å) and 3 Br (1 at 2.60, 1 at 2.65 and 1 at 2.81 Å) [MnO₃Br₃ octahedron, uneven bonds, angles 76 to 116°]", "O1": "1 Te at 1.96 Å and 3 Mn (2 at 2.21 and 1 at 2.33 Å)", "O2": "1 Te at 1.88 Å and 2 Mn at 2.10 and 2.14 Å", "Te": "3 O (2 at 1.88 and 1 at 1.96 Å) [TeO₃ trigonal pyramid]", "Br1": "1 Mn at 2.60 Å", "Br2": "4 Mn (1 at 2.65, 2 at 2.70 and 1 at 2.81 Å)"}, "shortest_distances_of_other_pairs_Å": {"Mn–Mn": 3.1}, "lowest_mixture_of_other_formulas": [{"formula": "Mn2Te3O8", "space_group": "C2/c", "share_of_atoms": 0.508, "formation_energy_eV_per_atom": -1.489, "structure_is_from": "the Materials Project"}, {"formula": "MnBr2", "space_group": "P-3m1", "share_of_atoms": 0.375, "formation_energy_eV_per_atom": -1.259, "structure_is_from": "the Materials Project"}, {"formula": "Mn3O4", "space_group": "I4_1/amd", "share_of_atoms": 0.109, "formation_energy_eV_per_atom": -2.057}, {"formula": "Te", "share_of_atoms": 0.008}], "energy_above_that_mixture_meV_per_atom": 11}, "notes_on_the_results": {"notes": ["Through its 4 O and 2 Br, Mn1 shares faces with 2 Mn, edges with 2 Mn, and corners with 2 Mn (Mn–Br–Mn 101°) and 4 Te. Through its 3 O and 3 Br, Mn2 shares faces with 2 Mn, and corners with 4 Mn (Mn–Br–Mn 101 to 166°) and 3 Te. Through its 3 O, Te shares corners with 7 Mn.", "The strongest bonds, judged by their lengths, form layers, and the shortest contact between those is Te–Br at 3.13 Å.", "The formation energy is relative to Mn's fitted energy, O₂'s fitted energy, trigonal Te and solid Br₂.", "The relaxed crystal is itself among the listed phases, one built by analogy with a form of Mn₂O₃TeCl₂.", "Occupations of the d shells' natural orbitals, out of 1 for each spin, with U = 1.7 eV on Mn: Mn1, majority 1.00 × 3, 0.99, 0.98 and minority 0.10, 0.09, 0.03 × 2, 0.02; Mn2, majority 1.00 × 2, 0.99 × 2, 0.98 and minority 0.10, 0.09, 0.04, 0.03, 0.02."]}, "run_times": {"relaxation_and_ground_state": ["The learned potential PET-OMat, first guess at the structure, which DFT may not use (16 atoms): 9 s on 4 vCPUs (Intel Xeon).", "r²SCAN+U+rVV10 single point, 13 runs (spin-polarised): from 4 s to 35 s (both of those: 32 atoms, 12 k-points, light settings) on 16 vCPUs, summing to 2.5 min.", "r²SCAN+U+rVV10 single point, 5 runs (16 atoms, 24 k-points, spin-polarised, light settings): 8 to 17 s each on 4 vCPUs, summing to 58 s.", "r²SCAN+U+rVV10 relaxation, 4 runs (spin-polarised): from 32 s (16 atoms, 144 k-points, 2 steps) to 74 s (32 atoms, 18 k-points, 8 steps) on 16 vCPUs (Intel Xeon), summing to 3.2 min.", "r²SCAN+U+rVV10 single point with band energies, 3 runs (32 atoms, spin-polarised): from 25 s (12 k-points, bands at 14 k-points) to 54 s (72 k-points, bands at 11 k-points) on 16 vCPUs, summing to 1.9 min.", "r²SCAN+U+rVV10+SOC single point with band energies (32 atoms, 12 k-points, bands at 14 k-points): 92 s on 16 vCPUs (Intel Xeon).", "Together these used 2.5 vCPU-hours."]}}